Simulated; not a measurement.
{"formula": "C9H14Cl4", "space_group": "P-1", "property": "band gap", "method": {"name": "HSE06, without phonons or spin–orbit coupling, but for the values that name the coupling", "program": "dft", "known_error": "In our tests on crystals of molecules or rare-gas atoms, HSE06's gap was 2 to 4.6 eV narrower than our G₀W₀'s and 3.8 narrower than one measured band gap, though 0.3 above one edge of absorption."}, "notes": ["HSE06's band edges were sought on its k-mesh, at points where the ground state's bands lie at or near their edges, and where its own levels pointed to a narrower gap. So a place that symmetry doesn't fix is usually taken from those bands, and is only rough.", "Coordinates of k are in the reciprocal axes of the conventional cell."], "values": {"band_gap_eV": 5.98, "gap_type": "indirect, but nearly direct", "valence_top_at": "near k = (0.17, 0.12, −0.17)", "conduction_bottom_at": "Γ", "least_direct_gap_eV": 6.0, "least_direct_gap_at": "Γ", "band_gap_with_spin_orbit_eV": 5.98}, "structure": {"cell": {"a": 7.272, "b": 8.719, "c": 9.149, "alpha": 88.54, "beta": 77.6, "gamma": 72.06}, "sites": [["C", "2i", 0.0472, 0.3575, 0.1704], ["C", "2i", 0.0773, 0.4826, 0.2694], ["C", "2i", 0.1322, 0.1785, 0.1984], ["C", "2i", 0.294, 0.4827, 0.2464], ["C", "2i", 0.3062, 0.655, 0.2313], ["C", "2i", 0.3587, 0.1112, 0.1736], ["C", "2i", 0.3593, 0.2432, 0.4245], ["C", "2i", 0.4003, 0.3978, 0.3685], ["C", "2i", 0.4337, 0.0967, 0.3175], ["H", "2i", 0.0148, 0.3988, 0.7555], ["H", "2i", 0.02, 0.4664, 0.3874], ["H", "2i", 0.0629, 0.152, 0.3107], ["H", "2i", 0.0851, 0.1116, 0.1218], ["H", "2i", 0.1125, 0.6164, 0.8182], ["H", "2i", 0.1056, 0.3778, 0.0532], ["H", "2i", 0.2005, 0.2641, 0.4659], ["H", "2i", 0.3553, 0.4819, 0.4658], ["H", "2i", 0.3761, 0.4249, 0.1368], ["H", "2i", 0.3987, -0.0033, 0.379], ["H", "2i", 0.4091, -0.0095, 0.1206], ["H", "2i", 0.4289, 0.1839, 0.0955], ["H", "2i", 0.4236, 0.2105, 0.5226], ["H", "2i", 0.4401, 0.6273, 0.6709], ["Cl", "2i", 0.168, 0.7798, 0.3959], ["Cl", "2i", 0.2137, 0.746, 0.0734], ["Cl", "2i", 0.2947, 0.9702, 0.7314], ["Cl", "2i", 0.4419, 0.3435, 0.7978]], "relaxed_in": "r²SCAN+rVV10", "starting_structure": "a measured one from the Crystallography Open Database"}, "ground_state": {"method": "r²SCAN+rVV10", "program": "dft", "energy_above_hull_meV_per_atom": 100, "band_gap_eV": 4.75, "magnetic_order": "none"}, "notes_on_the_results": {"notes": ["At their nearest, the two edges' k-points lie 0.21 Å⁻¹ apart.", "Spin–orbit coupling doesn't change the gap in r²SCAN on this structure, and so is taken not to change HSE06's.", "The remaining notes are on the crystal's structure and ground state.", "Its volume ends 5% smaller than in the measured structure from which it began. The calculation leaves out thermal and zero-point expansion."]}, "run_times": {"this_property": ["HSE06 single point with band energies (54 atoms, 12 k-points, bands at 7 k-points): 26 s on 16 vCPUs (AMD EPYC).", "r²SCAN single point, 2 runs (54 atoms): 8 s (18 k-points) and 23 s (80 k-points) on 16 vCPUs (Intel Xeon).", "r²SCAN single point with band energies, 2 runs (54 atoms, 18 k-points): 14 s (bands at 22 k-points) and 28 s (bands at 107 k-points) on 16 vCPUs (Intel Xeon).", "r²SCAN+SOC single point with band energies (54 atoms, 18 k-points, with a search for the band edges over many further k-points): 21 s on 16 vCPUs (AMD EPYC).", "Together these used 32 vCPU-minutes.", "Of these, the runs added for a study of the band edges with spin–orbit coupling (methods run: r²SCAN, r²SCAN+SOC) used 25 vCPU-minutes.", "A calculation may also rest on runs that weren't added for it."]}}